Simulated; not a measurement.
{"material": "amorphous SiO₂/largely crystalline HfO₂ with an oxide layer of 50% Ge and 50% Ra", "family": "dipole layers between amorphous silica and largely crystalline hafnia", "design": {"dopant": "Ra", "codopant": "Ge", "share": 50}, "added_cations_1e14_per_cm2": {"Ge": 3.63, "Ra": 3.63}, "method": "Learned potentials made this structure. NEP89 quenched the two films, and PET-MAD relaxed them, and then, with every mass set to 25 u, melted the middle of the stack at 5000 K, held it at 3200 K for 4.5 ps, cooled it to 1400 K in 9 ps and then to 100 K, and relaxed it. r²SCAN at 500 eV (PAW, Γ point, dipole correction) then relaxed it for up to 12 steps, towards 0.12 eV/Å. Atoms tagged 0 stayed where the potentials put them, and those tagged 2 moved as one body. The undoped stacks' and crystalline oxides' values were calculated beforehand in the DFT code, with the same PAW files. A threshold shift is the vacuum step of a blank, which is the same stack with a layer of HfO₂, less this stack's.", "check_against_measurements": "This method missed its check: for six elements, differences between mean shifts were 0.32 V off, where 0.25 was allowed and predicting no change gives 0.44. That supports a large change's direction, and not its size. The other quantities are unchecked. No measured shift was compared for Ge. No measured shift was compared for Ra.", "limits": "There is no silicon channel, gate metal or fixed charge, and the layer was put at the interface by hand. The potentials have no explicit long-range electrostatics. PET-MAD's energies favour large dipoles more than r²SCAN's do, so it probably exaggerates differences between layers. The slab's free faces can set its gap. The melt's height is fixed by an assumed volume for each oxide, which the added thickness mostly repeats.", "note": "This is one small glass. Its step scatters from glass to glass by 0.6 to 1.2 V, depending on the layer, so only the mean of many is a prediction. A state's shares are as the DFT code divides it among the atoms, and another division would give other shares.", "zero_of_the_shifts": "The blank only adds HfO₂ to HfO₂, which should shift nothing, yet its vacuum step lies 0.26 ± 0.05 V from that of the stack with no layer, for an unknown cause. So the zero of these shifts is unsure by about that much, and those from the blank were mostly more negative than the measured ones.", "threshold_shift_of_all_cells_V": {"mean": -0.895, "standard_error": 0.082, "cells": 118, "mean_from_the_stack_with_no_layer": -0.644}, "r2SCAN": {"vacuum_step_hafnia_less_silica_eV": -1.265, "slab_gap_eV": 3.643, "highest_filled_state_shares": {"O": 0.93, "Si": 0.0, "Hf": 0.04, "Ge": 0.0, "Ra": 0.03}, "lowest_empty_state_shares": {"O": 0.6, "Si": 0.05, "Hf": 0.08, "Ge": 0.23, "Ra": 0.04}, "threshold_shift_V": -0.011, "largest_force_left_eV_per_angstrom": 0.083, "dopants": {"Ge": {"effective_coordination_number": 4.18, "oxygen_bond_angstrom": 1.773, "share_of_its_oxygens_on_Si": 0.57, "share_of_its_oxygens_on_Hf": 0.14}, "Ra": {"effective_coordination_number": 6.67, "oxygen_bond_angstrom": 2.852, "share_of_its_oxygens_on_Si": 0.16, "share_of_its_oxygens_on_Hf": 0.72}}, "Si_O_Si_bridges": 43, "oxygens_on_one_Si": 10, "O_O_bonds": 0}, "structure_from_the_learned_potentials": {"cell_angstrom": [10.5, 10.5, 30.0], "elements": "O O O O O O Si O Si Si Si O O O O O Si Si Si O O O O O O Si Si Si O O O Si O O O O Si O O O O Si O O O O Si Si O O Si Si O O Si O O O O O Si Si Si Si O O O Si O O O Si O O Hf O O Hf Hf Hf O O O Hf O O O O Hf O O O Hf O O Hf O O O O Hf O Hf O O Hf O O O O O O Hf Hf Hf O Hf Hf O O O Hf Hf O Hf O O O Hf O Hf O O O O O O O O Hf Hf O O Hf Ge O O Ra O Ge O O Ra Ge O O O O O O Ge Ra O Ra", "tags": "01000110010010111010110110011101111010000110111101110000110000011010101022221112112112212212212122211122122221112211111112221112121121212122221111111111111111111111", "positions_angstrom": [[2.609, 7.785, 8.363], [5.412, 7.53, 11.163], [5.663, 5.964, 8.58], [4.306, 8.141, 6.414], [8.296, 1.01, 6.251], [7.798, 8.236, 12.055], [3.624, 1.723, 13.775], [8.242, 5.737, 7.575], [5.286, 4.387, 8.514], [6.284, 4.568, 12.81], [10.488, 8.053, 6.528], [6.395, 3.799, 7.504], [1.2, 7.956, 10.612], [2.153, 3.563, 5.794], [5.051, 3.772, 10.013], [1.235, 0.056, 10.205], [10.039, 3.083, 11.033], [8.825, 5.439, 6.088], [1.258, 7.345, 9.139], [3.838, 4.085, 7.852], [3.335, 9.363, 11.184], [3.386, 7.388, 12.827], [0.274, 1.742, 6.084], [6.222, 3.095, 12.101], [4.898, 7.01, 14.892], [6.728, 1.001, 6.581], [0.624, 3.317, 6.329], [4.37, 8.445, 12.015], [7.705, 6.934, 9.856], [9.364, 9.553, 10.355], [6.477, 1.127, 8.209], [5.787, 0.21, 9.342], [9.543, 3.104, 12.579], [6.83, 9.951, 10.306], [3.81, 2.249, 12.252], [6.797, 8.0, 7.599], [0.539, 4.338, 9.356], [1.538, 8.068, 6.011], [9.853, 0.628, 8.279], [2.889, 5.972, 6.339], [6.051, 10.086, 6.158], [3.941, 6.239, 13.812], [9.61, 1.603, 10.587], [4.785, 4.361, 5.435], [5.008, 1.202, 10.334], [1.108, 3.357, 10.577], [1.714, 9.359, 11.212], [10.188, 0.318, 9.798], [9.567, 6.902, 5.79], [9.502, 4.257, 10.014], [8.065, 9.643, 11.304], [6.975, 7.085, 11.282], [9.976, 4.324, 5.759], [4.895, 9.647, 8.479], [7.15, 6.618, 8.392], [6.222, 2.207, 5.598], [4.754, 5.103, 12.987], [1.239, 5.756, 9.339], [7.487, 4.775, 5.325], [0.604, 3.731, 7.883], [3.409, 4.463, 6.318], [5.507, 8.925, 7.161], [6.265, 3.812, 5.884], [4.985, 2.585, 11.136], [1.026, 9.467, 12.684], [0.049, 7.833, 8.18], [7.708, 1.8, 14.397], [2.859, 7.511, 6.779], [7.138, 5.671, 12.037], [9.984, 9.557, 6.18], [8.282, 0.219, 12.469], [9.77, 0.587, 6.672], [8.875, 3.696, 22.66], [1.882, 8.947, 22.667], [7.125, 10.361, 23.146], [3.625, 1.301, 24.675], [10.285, 4.904, 21.029], [1.538, 8.631, 20.49], [2.082, 1.226, 20.602], [5.377, 2.448, 24.248], [2.191, 10.238, 19.218], [3.999, 5.347, 21.013], [3.63, 8.992, 24.626], [8.884, 9.316, 20.379], [5.767, 1.016, 18.476], [1.878, 6.225, 22.858], [7.128, 6.552, 24.67], [10.26, 7.686, 20.627], [7.127, 5.111, 23.144], [1.878, 3.697, 22.663], [6.824, 5.387, 20.953], [5.38, 3.694, 22.662], [3.626, 10.36, 23.149], [3.338, 7.803, 20.564], [8.877, 8.945, 22.664], [3.743, 8.376, 18.451], [0.128, 6.551, 24.672], [5.376, 0.974, 22.86], [7.127, 1.302, 24.67], [2.668, 2.756, 14.578], [10.416, 7.95, 17.314], [0.864, 9.398, 15.775], [8.876, 2.448, 24.246], [3.628, 3.743, 24.62], [5.274, 9.101, 19.592], [1.879, 7.696, 24.25], [1.877, 0.975, 22.859], [0.126, 1.303, 24.673], [3.629, 6.55, 24.671], [4.902, 3.882, 15.79], [9.548, 9.276, 18.48], [3.648, 2.44, 20.109], [0.127, 10.362, 23.148], [3.627, 5.111, 23.144], [8.851, 6.042, 20.14], [0.269, 10.311, 21.043], [5.221, 3.839, 20.501], [5.417, 7.184, 20.613], [7.223, 10.251, 21.084], [8.521, 4.044, 19.322], [7.572, 7.71, 20.208], [5.378, 7.697, 24.246], [1.877, 2.448, 24.248], [0.126, 8.993, 24.624], [5.506, 0.478, 20.374], [3.669, 0.048, 21.177], [9.037, 7.802, 16.041], [8.877, 0.972, 22.858], [4.888, 9.018, 15.041], [5.375, 8.945, 22.661], [7.143, 2.538, 18.576], [8.699, 1.398, 19.396], [5.378, 6.223, 22.856], [0.705, 2.534, 20.074], [7.125, 8.994, 24.62], [7.147, 2.638, 16.61], [7.127, 3.745, 24.622], [6.564, 2.324, 20.644], [0.124, 3.744, 24.619], [0.127, 5.112, 23.145], [8.878, 7.697, 24.249], [8.878, 6.224, 22.858], [1.77, 7.708, 18.492], [9.352, 2.848, 20.635], [6.322, 2.823, 15.082], [6.493, 9.016, 15.959], [2.726, 5.553, 14.631], [6.996, 6.321, 16.67], [5.737, 3.979, 18.647], [1.124, 10.196, 14.266], [3.754, 9.275, 16.69], [9.623, 6.361, 18.34], [8.453, 10.495, 16.296], [3.171, 4.14, 15.567], [5.06, 1.532, 14.596], [6.932, 4.318, 14.271], [5.157, 9.348, 13.08], [10.345, 0.953, 14.248], [4.918, 6.774, 18.677], [2.857, 0.289, 14.148], [8.986, 1.581, 13.278], [1.905, 4.996, 19.347], [2.37, 3.944, 17.054], [3.416, 1.434, 17.286]]}, "structure_after_r2SCAN": {"cell_angstrom": [10.5, 10.5, 30.0], "elements": "O O O O O O Si O Si Si Si O O O O O Si Si Si O O O O O O Si Si Si O O O Si O O O O Si O O O O Si O O O O Si Si O O Si Si O O Si O O O O O Si Si Si Si O O O Si O O O Si O O Hf O O Hf Hf Hf O O O Hf O O O O Hf O O O Hf O O Hf O O O O Hf O Hf O O Hf O O O O O O Hf Hf Hf O Hf Hf O O O Hf Hf O Hf O O O Hf O Hf O O O O O O O O Hf Hf O O Hf Ge O O Ra O Ge O O Ra Ge O O O O O O Ge Ra O Ra", "tags": "01000110010010111010110110011101111010000110111101110000110000011010101022221112112112212212212122211122122221112211111112221112121121212122221111111111111111111111", "positions_angstrom": [[2.609, 7.785, 8.363], [5.458, 7.599, 11.205], [5.663, 5.964, 8.58], [4.306, 8.141, 6.414], [8.296, 1.01, 6.251], [7.852, 8.29, 12.062], [3.727, 1.915, 13.862], [8.242, 5.737, 7.575], [5.286, 4.387, 8.514], [6.363, 4.642, 12.869], [10.488, 8.053, 6.528], [6.395, 3.799, 7.504], [1.218, 7.998, 10.619], [2.153, 3.563, 5.794], [5.077, 3.778, 10.008], [1.265, 0.082, 10.2], [10.03, 3.114, 11.04], [8.825, 5.439, 6.088], [1.259, 7.365, 9.155], [3.838, 4.085, 7.852], [3.381, 9.377, 11.165], [3.508, 7.502, 12.939], [0.274, 1.742, 6.084], [6.285, 3.194, 12.11], [5.204, 7.267, 14.906], [6.728, 1.001, 6.581], [0.624, 3.317, 6.329], [4.439, 8.545, 12.065], [7.708, 6.95, 9.85], [9.394, 9.6, 10.399], [6.477, 1.127, 8.209], [5.793, 0.214, 9.354], [9.516, 3.129, 12.572], [6.86, 9.939, 10.27], [3.897, 2.352, 12.304], [6.797, 8.0, 7.599], [0.536, 4.354, 9.357], [1.538, 8.068, 6.011], [9.853, 0.628, 8.279], [2.889, 5.972, 6.339], [6.051, 10.086, 6.158], [4.157, 6.442, 13.968], [9.636, 1.64, 10.563], [4.785, 4.361, 5.435], [5.079, 1.231, 10.378], [1.102, 3.395, 10.589], [1.764, 9.399, 11.223], [10.215, 0.348, 9.804], [9.567, 6.902, 5.79], [9.496, 4.275, 9.997], [8.073, 9.708, 11.32], [7.017, 7.141, 11.296], [9.976, 4.324, 5.759], [4.895, 9.647, 8.479], [7.15, 6.618, 8.392], [6.222, 2.207, 5.598], [4.864, 5.219, 13.148], [1.232, 5.774, 9.337], [7.487, 4.775, 5.325], [0.604, 3.731, 7.883], [3.409, 4.463, 6.318], [5.507, 8.925, 7.161], [6.265, 3.812, 5.884], [5.055, 2.63, 11.172], [1.144, 9.545, 12.718], [0.049, 7.833, 8.18], [7.779, 1.839, 14.52], [2.859, 7.511, 6.779], [7.197, 5.739, 12.062], [9.984, 9.557, 6.18], [8.213, 0.351, 12.429], [9.77, 0.587, 6.672], [9.179, 4.01, 22.847], [2.186, 9.261, 22.854], [7.429, 10.674, 23.332], [3.929, 1.615, 24.861], [10.57, 5.196, 21.223], [1.85, 8.936, 20.642], [2.398, 1.549, 20.774], [5.681, 2.762, 24.435], [2.52, 10.559, 19.384], [4.311, 5.652, 21.205], [3.935, 9.306, 24.812], [9.185, 9.581, 20.572], [6.05, 1.328, 18.638], [2.182, 6.539, 23.044], [7.432, 6.865, 24.856], [10.581, 7.972, 20.841], [7.431, 5.424, 23.331], [2.182, 4.011, 22.85], [7.127, 5.682, 21.164], [5.684, 4.008, 22.848], [3.93, 10.674, 23.336], [3.652, 8.119, 20.75], [9.181, 9.259, 22.85], [4.07, 8.658, 18.599], [0.432, 6.865, 24.858], [5.68, 1.287, 23.046], [7.431, 1.616, 24.857], [2.841, 3.025, 14.638], [10.704, 8.166, 17.5], [1.082, 9.608, 15.841], [9.18, 2.762, 24.432], [3.932, 4.056, 24.806], [5.572, 9.407, 19.775], [2.183, 8.01, 24.436], [2.182, 1.288, 23.046], [0.43, 1.616, 24.859], [3.933, 6.863, 24.857], [5.099, 3.992, 15.968], [9.874, 9.513, 18.69], [3.959, 2.756, 20.287], [0.431, 10.676, 23.335], [3.932, 5.424, 23.33], [9.166, 6.326, 20.319], [0.589, 10.607, 21.231], [5.531, 4.15, 20.668], [5.708, 7.482, 20.785], [7.535, 10.573, 21.256], [8.791, 4.355, 19.501], [7.882, 8.0, 20.4], [5.682, 8.011, 24.432], [2.181, 2.762, 24.434], [0.43, 9.307, 24.81], [5.807, 0.79, 20.531], [3.975, 0.369, 21.366], [9.32, 7.957, 16.27], [9.181, 1.286, 23.044], [5.211, 9.296, 15.069], [5.68, 9.259, 22.847], [7.414, 2.853, 18.693], [8.995, 1.737, 19.49], [5.682, 6.536, 23.042], [0.981, 2.822, 20.286], [7.429, 9.307, 24.807], [7.411, 2.917, 16.709], [7.431, 4.058, 24.808], [6.875, 2.631, 20.803], [0.428, 4.058, 24.805], [0.431, 5.426, 23.332], [9.182, 8.011, 24.435], [9.182, 6.538, 23.044], [2.096, 8.02, 18.662], [9.612, 3.145, 20.792], [6.479, 2.953, 15.213], [6.869, 9.323, 15.827], [3.007, 5.83, 14.93], [7.256, 6.438, 16.651], [6.085, 4.338, 18.823], [1.243, 10.329, 14.286], [4.172, 9.487, 16.803], [10.016, 6.584, 18.557], [8.79, 10.78, 16.545], [3.372, 4.32, 15.732], [5.158, 1.681, 14.694], [7.076, 4.383, 14.295], [5.227, 9.524, 13.052], [10.399, 1.016, 14.221], [5.224, 7.064, 18.854], [2.916, 0.515, 14.174], [8.985, 1.617, 13.324], [2.184, 5.287, 19.511], [2.567, 4.102, 17.213], [3.638, 1.612, 17.37]]}, "run_times": ["melt and quench of 2 cells with the learned potential PET-MAD, 64 runs (164 atoms): 2,034 to 4,594 s each on 4 vCPUs (AMD EPYC, Intel Xeon).", "r²SCAN relaxation, 128 runs (164 atoms): 271 to 3,019 s each on 16 vCPUs (AMD EPYC, Intel Xeon).", "HSE06 single point, 4 runs (164 atoms): 438 to 837 s each on 16 vCPUs (AMD EPYC, Intel Xeon)."]}